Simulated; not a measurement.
{"formula": "Cu2AuAl", "space_group": "P4/mmm", "property": "electric field gradients and quadrupole couplings", "method": {"name": "r²SCAN", "program": "dft", "known_error": "These runs use's own PAW data, which differ from the ground state's."}, "notes": ["The gradients are for atoms at rest. Vzz is the tensor's principal value of largest size. A coupling is the size of eQVzz/h, for the isotope's tabulated quadrupole moment Q (Stone, IAEA, INDC(NDS)-0833, 2021).", "Spin–orbit coupling is left out, which can move the gradients at and beside Au. In our tests it moved some heavy elements' by next to nothing, and Bi's in Bi₂Se₃ by over half."], "caution": "Some of these results are doubtful; see the notes after them.", "structure": {"cell": {"a": 3.782, "c": 3.822}, "sites": [["Cu", "2e", 0, 0.5, 0.5], ["Au", "1a", 0, 0, 0], ["Al", "1c", 0.5, 0.5, 0]], "relaxed_in": "r²SCAN", "starting_structure": "a calculated one from the Alexandria database"}, "values": {"sites": {"Cu": {"Vzz_1e21_V_per_m2": -2.48, "asymmetry": 0.18, "isotope": "63Cu", "quadrupole_coupling_size_MHz": 13.2, "highest_NQR_line_MHz": 6.64}, "Au": {"Vzz_1e21_V_per_m2": -7.31, "asymmetry": 0.0, "Vzz_axis": "along c", "isotope": "197Au", "quadrupole_coupling_size_MHz": 96.6, "highest_NQR_line_MHz": 48.3}, "Al": {"Vzz_1e21_V_per_m2": 0.14, "asymmetry": 0.0, "isotope": "27Al", "quadrupole_coupling_size_MHz": 0.511, "highest_NQR_line_MHz": 0.153}}}, "ground_state": {"method": "r²SCAN", "program": "dft", "energy_above_hull_meV_per_atom": 23, "magnetic_order": "none"}, "notes_on_the_results": {"notes": ["By Löwdin's projections in the DFT code, Au's d orbitals hold 9.64 electrons, and dxy + dx²−y² − (dxz + dyz)/2 − dz² is −0.06, with z along the axis of Vzz. These counts move charge from anions to cations, so they compare only between sites with like neighbours, and to about 0.03 electron. A positive imbalance makes Vzz more positive, but uneven p orbitals, which aren't counted, often outweigh it.", "The gradient at Au is less sure than the known error says. Those of linear gold(I) were 11 to 38% too small, and those of square-planar gold(III) up to 1.9 mm/s off, most of all where the measured one is near zero.", "At Cu and Al, a coarser mesh of k-points may change the gradient by up to a quarter, or by 0.04 × 10²¹ V/m² where it is small.", "The remaining notes are on the crystal's structure and ground state.", "The crystal lies 23 meV per atom above another structure of this formula, one built by analogy with a form of Cu₂AuGa, in space group Pmmn."]}, "run_times": {"this_property": ["r²SCAN single point with electric field gradients (4 atoms, 17,640 k-points): 71 s on 4 vCPUs (Intel Xeon).", "r²SCAN single point with electric field gradients on a coarser k-mesh as a check (4 atoms, 6,750 k-points): 12 s on 4 vCPUs (Intel Xeon).", "r²SCAN single point (4 atoms, 3,920 k-points): 25 s on 4 vCPUs (Intel Xeon).", "Together these used 7.2 vCPU-minutes."]}}